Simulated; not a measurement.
{"formula": "Ca3Ni2As4", "space_group": "C2/m", "property": "plasma frequency and Fermi velocity", "method": {"name": "r²SCAN", "program": "The DFT code and BoltzTraP2 26.3.1", "known_error": "In our tests on 28 metals, its plasma frequencies missed the measured ones by 13% in the median and were mostly too high, most of all in the magnets Fe and FeSn, at 1.7 and 2.6 times the measured."}, "notes": ["BoltzTraP2 interpolated the bands from 2393 irreducible k-points. The sums over the Fermi surface are at 300 K, without spin–orbit coupling. The plasma frequency is Drude's, unscreened. All electrons are taken to have one mean free path λ, which isn't calculated. Correlations that make electrons heavier are left out."], "values": {"plasma_frequency_eV": 2.72, "rms_fermi_velocity_1e5_m_per_s": 3.88, "resistivity_times_mean_free_path_1e-16_ohm_m2": 28.7, "lowest_plasma_frequency_eV": 1.49, "highest_plasma_frequency_eV": 3.64, "resistivity_times_mean_free_path_along_best_axis_1e-16_ohm_m2": 19.1, "resistivity_times_mean_free_path_along_worst_axis_1e-16_ohm_m2": 81.4}, "structure": {"cell": {"a": 10.886, "b": 4.179, "c": 8.08, "beta": 98.5}, "sites": [["Ca", "2a", 0, 0, 0], ["Ca", "4i", 0.3415, 0, 0.3379], ["Ni", "4i", 0.3916, 0, 0.7158], ["As", "4i", 0.0653, 0, 0.3772], ["As", "4i", 0.283, 0, 0.9295]], "relaxed_in": "r²SCAN", "starting_structure": "a calculated one from the Alexandria database"}, "ground_state": {"method": "r²SCAN", "program": "dft", "energy_above_hull_meV_per_atom": 78, "magnetic_order": "none"}, "notes_on_the_results": {"notes": ["The plasma frequency is 3.64 eV along b, 2.60 at 18° from a and 1.49 at 18° from the normal to the ab plane, with a root mean square of 2.72. On their own k-mesh, these sums have 0.38 states per eV and atom at the Fermi level.", "The resistivity times λ is 19.1 × 10⁻¹⁶ Ω m² along b, 25.1 at 12° from a and 81.4 at 12° from the normal to the ab plane, with a harmonic mean of 28.7."]}, "run_times": {"this_property": ["r²SCAN single point with band energies, 8 runs (9 atoms, 240 k-points): from 20 s (bands at 353 k-points) to 34 s (bands at 1,197 k-points) on 16 vCPUs (Intel Xeon), summing to 3.7 min.", "BoltzTraP2, band interpolation and Boltzmann transport, 4 runs (9 atoms, 3 bands): from 4 s (124 irreducible k-points) to 34 s (2,393 irreducible k-points) on 4 vCPUs (AMD EPYC), summing to 47 s.", "Together these used 63 vCPU-minutes."]}}